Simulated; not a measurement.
{"formula": "InP", "space_group": "F-43m", "property": "sound speeds, the Debye temperature, and rough estimates of the thermal conductivity", "method": {"name": "Christoffel's equation for sound, starting from the crystal as relaxed in LAK", "program": "VASP 6.6.1", "run_in": "LAK", "by_quantity": ["Debye temperature, longitudinal speed of sound, transverse speed of sound: LAK, from the elastic constants"], "in_general": "The elastic constants, from strained cells in the ground state's own method, give the speeds and the Debye temperature. Cahill's model gives the conductivity of a glass, and Slack's formula a rough one for the crystal, with no scattering calculated and the anharmonicity guessed from Poisson's ratio. In our test on 51 measured crystals, with r²SCAN's elastic constants, Slack's was typically off by a factor of 2.6, either way. The ground state's own program gives the stresses. Our own scripts fit the elastic constants to them, and apply the published formulas."}, "values": {"longitudinal_sound_speed_of_a_polycrystal_in_km/s": 5.03, "shear_sound_speed_of_a_polycrystal_in_km/s": 2.8, "Debye_mean_of_the_sound_speeds_in_km/s": 3.09, "highest_sound_speed_in_any_direction_in_km/s": 5.37, "lowest_sound_speed_in_any_direction_in_km/s": 2.25, "acoustic_impedance_of_a_polycrystal_in_MRayl": 22.8, "Debye_temperature_from_the_elastic_constants_in_K": 307, "least_lattice_thermal_conductivity_at_300_K_by_Cahill's_model_in_W/(m_K)": 0.62, "lattice_thermal_conductivity_at_300_K_by_Slack's_formula_in_W/(m_K)": 15.6}, "structure": {"cell": {"a": 5.982}, "sites": [["In", "4a", 0, 0, 0], ["P", "4c", 0.25, 0.25, 0.25]], "relaxed_in": "LAK", "starting_structure": "a measured one from the Crystallography Open Database"}, "notes_on_the_results": {"notes": ["Sound, from the elastic constants by VASP's LAK: in a polycrystal 5.03 km/s lengthwise and 2.80 in shear, from a bulk modulus of 67.4 GPa, a shear modulus of 35.4 GPa and a density of 4.52 g/cm³. Its acoustic impedance is 22.8 MRayl.", "The three waves' speeds in km/s are 4.65, 3.24 and 3.24 along a. Over all directions they range from 2.25 to 5.37.", "Debye temperature: 307 K, from a mean speed of 3.09 km/s, which is over the single crystal's directions and weights the slowest waves most.", "Cahill's model gives 0.62 W/(m K) at 300 K for the conductivity that its lattice would have as a glass, which is roughly the least that it could have.", "Slack's formula gives 16 W/(m K) at 300 K, for 2 atoms in the primitive cell and a Grüneisen parameter of 1.64, which is only guessed from Poisson's ratio, 0.28. No scattering of phonons was calculated."]}, "run_times": {"this_calculation": ["The learned potential PET-OMat, finite-difference Hessian to precondition DFT's relaxation, 2 runs (2 atoms): 11 s each on 4 vCPUs (AMD EPYC).", "VASP, LAK relaxation in a fixed cell for the elastic constants, 2 runs (2 atoms, 7×7×7 k-mesh, 3 steps): 84 to 85 s each on 4 vCPUs (AMD EPYC).", "Together these used 13 vCPU-minutes."]}}